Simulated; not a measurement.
{"formula": "NiCu4Zn4", "space_group": "I4/mmm", "property": "relaxed structure and formation energy", "method": {"name": "r²SCAN", "program": "dft", "known_error": "On alloys and other crystals with few anions or none in our tests, it missed measured formation enthalpies by 0.05 eV per atom and volumes by 1.5% on average. Its competing phases and elements may have used any of our builds. Put on one zero, their energies agreed within 0.13 meV per atom in nine of ten, but about one magnetic run in fifty ended in another state."}, "notes": ["A learned potential took the relaxation's first steps, and DFT finished it. No distortion of lower symmetry was looked for, except any that an order of spins or orbitals brings, so the crystal may be unstable against one.", "The hull is built from a list of measured and predicted phases of these elements, in the same method. Most of those were relaxed by a learned potential and then loosely by DFT, which in a few left the potential's cell as it was.", "In our tests the cohesive energies of 22 transition metals missed by 0.4 eV per atom on average, and a compound carries its elements' errors in proportion.", "The states at the Fermi level are averaged over about 0.1 eV.", "The formation energy is relative to ferromagnetic fcc Ni, fcc Cu and hcp Zn."], "values": {"formation_energy_eV_per_atom": -0.092, "energy_above_hull_meV_per_atom": 43, "cohesive_energy_eV_per_atom": 2.99, "band_gap_eV": 0.0, "states_at_fermi_level_per_eV_per_atom": 0.34, "unenhanced_sommerfeld_coefficient_mJ_per_K2_per_mol_of_atoms": 0.8, "density_g_per_cm3": 8.66, "volume_Å3_per_atom": 12.24, "magnetic_order": "none", "dimensions_of_bonding": 3, "is_polar": false, "nearest_neighbours_Å": {"Ni–Zn": 2.46, "Cu–Cu": 2.52}, "neighbours": {"Ni": "4 Zn at 2.46 Å and 8 Cu at 2.59 Å [cuboctahedron]", "Cu": "4 Cu (2 at 2.52 and 2 at 2.64 Å), 6 Zn (4 at 2.56 and 2 at 2.58 Å) and 2 Ni at 2.59 Å [cuboctahedron]", "Zn": "1 Ni at 2.46 Å, 6 Cu (4 at 2.56 and 2 at 2.58 Å) and 5 Zn (4 at 2.70 and 1 at 2.74 Å) [cuboctahedron]"}, "shortest_distances_of_other_pairs_Å": {"Ni–Ni": 3.75}, "lowest_mixture_of_other_formulas": [{"formula": "Cu3Zn", "space_group": "Pm-3m", "share_of_atoms": 0.398, "formation_energy_eV_per_atom": -0.076, "structure_is_by_analogy": true}, {"formula": "Cu5Zn8", "space_group": "I-43m", "share_of_atoms": 0.38, "formation_energy_eV_per_atom": -0.126, "structure_is_from": "the Materials Project"}, {"formula": "NiZn", "space_group": "P4/mmm", "share_of_atoms": 0.222, "formation_energy_eV_per_atom": -0.254, "structure_is_from": "the Materials Project"}], "energy_above_that_mixture_meV_per_atom": 43}, "structure": {"cell": {"a": 7.668, "c": 3.747}, "sites": [["Ni", "2a", 0, 0, 0], ["Cu", "8h", 0.3355, 0.3355, 0], ["Zn", "8i", 0.3213, 0, 0]], "relaxed_in": "r²SCAN", "before_relaxation": {"source": "a calculated one from the Alexandria database", "space_group": "I4/mmm", "cell": {"a": 7.797, "c": 3.797}, "sites": [["Ni", "2a", 0, 0, 0], ["Cu", "8h", 0.3357, 0.3357, 0], ["Zn", "8i", 0.321, 0, 0]]}}, "notes_on_the_results": {"notes": ["Another structure of this formula, one from Alexandria in space group I4/mmm too but with its atoms arranged differently, lies 10 meV per atom below the crystal. That structure has a formation energy of −0.102 eV per atom and 12.1 Å³ per atom, and is listed with 9 atoms in its primitive cell. On its own mesh of k-points, that structure's gap is zero in r²SCAN.", "No lower state came from starting with parallel or opposed spins."]}, "run_times": {"relaxation_and_ground_state": ["The learned potential PET-OMat, first guess at the structure, which DFT may not use (9 atoms): 8 s on 4 vCPUs (AMD EPYC).", "r²SCAN single point, 8 runs: from 11 s (9 atoms, 360 k-points, light settings) to 41 s (18 atoms, 160 k-points, spin-polarised, light settings) on 4 vCPUs (Intel Xeon), summing to 3.1 min.", "r²SCAN single point, 2 runs (18 atoms, spin-polarised, light settings): 15 s (180 k-points) and 20 s (160 k-points) on 16 vCPUs (Intel Xeon).", "r²SCAN relaxation (9 atoms, 320 k-points, 5 steps): 24 s on 4 vCPUs (Intel Xeon).", "r²SCAN relaxation (9 atoms, 1,029 k-points, 5 steps): 23 s on 16 vCPUs (Intel Xeon).", "r²SCAN single point with band energies (9 atoms, 375 k-points, bands at 229 k-points): 6 s on 16 vCPUs (AMD EPYC).", "Together these used 31 vCPU-minutes."]}}